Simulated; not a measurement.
{"formula": "C12H8N2O4S3", "space_group": "P2_12_12", "property": "band gap", "method": {"name": "HSE06, without phonons or spin–orbit coupling, but for the values that name the coupling", "program": "dft", "known_error": ""}, "structure": {"cell": {"a": 11.942, "b": 13.364, "c": 4.045}, "sites": [["C", "4c", 0.1064, 0.3971, 0.2496], ["C", "4c", 0.1536, 0.4709, 0.449], ["C", "4c", 0.1686, 0.8838, 0.5366], ["C", "4c", 0.1707, 0.3161, 0.1578], ["C", "4c", 0.2189, 0.8091, 0.7337], ["C", "4c", 0.2356, 0.9651, 0.4502], ["H", "4c", 0.0206, 0.4018, 0.165], ["H", "4c", 0.1045, 0.5346, 0.5289], ["H", "4c", 0.1374, 0.2575, 0.0013], ["H", "4c", 0.2016, 0.0236, 0.2949], ["O", "4c", 0.0615, 0.7115, 0.713], ["O", "4c", 0.1977, 0.662, 0.0261], ["N", "4c", 0.1563, 0.7222, 0.8316], ["S", "2a", 0, 0, 0.1221], ["S", "4c", 0.0266, 0.8741, 0.4101]], "relaxed_in": "r²SCAN+rVV10", "starting_structure": "a measured one from the Crystallography Open Database"}, "values": {"band_gap_eV": 3.01, "gap_type": "direct", "valence_top_at": "Γ", "conduction_bottom_at": "Γ", "least_direct_gap_eV": 3.01, "band_gap_with_spin_orbit_eV": 3.0}, "ground_state": {"method": "r²SCAN+rVV10", "program": "dft", "energy_above_hull_meV_per_atom": 447, "band_gap_eV": 2.24, "magnetic_order": "none"}, "notes_on_the_results": {"notes": ["The gap with spin–orbit coupling is HSE06's, less the 0.01 eV that the coupling takes from the gap in r²SCAN on this structure."]}, "run_times": {"this_property": ["HSE06 single point with band energies (58 atoms, 24 k-points, bands at 6 k-points): 67 s on 32 vCPUs (Intel Xeon).", "r²SCAN single point (58 atoms, 20 k-points): 35 s on 4 vCPUs (Intel Xeon).", "r²SCAN single point (58 atoms, 72 k-points): 18 s on 16 vCPUs (AMD EPYC).", "r²SCAN single point with band energies, 3 runs (58 atoms, 20 k-points): from 25 s (bands at 10 k-points) to 56 s (bands at 50 k-points) on 16 vCPUs (Intel Xeon), summing to 2.1 min.", "r²SCAN+SOC single point with band energies (58 atoms, 20 k-points, with a search for the band edges over many further k-points): 6.2 min on 16 vCPUs (Intel Xeon).", "Together these used 2.9 vCPU-hours.", "Of these, the runs added for a study of the band edges with spin–orbit coupling (methods run: r²SCAN, r²SCAN+SOC) used 2.3 vCPU-hours.", "A calculation may also rest on runs that weren't added for it."]}}